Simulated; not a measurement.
{"formula": "Mg2Pb", "space_group": "Fm-3m", "property": "sound speeds, the Debye temperature, and rough estimates of the thermal conductivity", "method": {"name": "Christoffel's equation for sound, starting from the crystal as relaxed in PBEsol", "program": "dft", "run_in": "PBEsol", "by_quantity": ["Debye temperature, longitudinal speed of sound, transverse speed of sound: PBEsol, from the elastic constants"], "in_general": "The elastic constants, from strained cells in the ground state's own method, give the speeds and the Debye temperature. Cahill's model gives the conductivity of a glass, and Slack's formula a rough one for the crystal, with no scattering calculated and the anharmonicity guessed from Poisson's ratio. In our test on 51 measured crystals, with r²SCAN's elastic constants, Slack's was typically off by a factor of 2.6, either way. The ground state's own program gives the stresses. Our own scripts fit the elastic constants to them, and apply the published formulas."}, "values": {"longitudinal_sound_speed_of_a_polycrystal_in_km/s": 3.7, "shear_sound_speed_of_a_polycrystal_in_km/s": 2.18, "Debye_mean_of_the_sound_speeds_in_km/s": 2.41, "highest_sound_speed_in_any_direction_in_km/s": 3.8, "lowest_sound_speed_in_any_direction_in_km/s": 2.01, "acoustic_impedance_of_a_polycrystal_in_MRayl": 19.7, "Debye_temperature_from_the_elastic_constants_in_K": 241, "least_lattice_thermal_conductivity_at_300_K_by_Cahill's_model_in_W/(m_K)": 0.48, "lattice_thermal_conductivity_at_300_K_by_Slack's_formula_in_W/(m_K)": null}, "structure": {"cell": {"a": 6.836}, "sites": [["Mg", "8c", 0.25, 0.25, 0.25], ["Pb", "4a", 0, 0, 0]], "relaxed_in": "PBEsol", "starting_structure": "a measured one from the Crystallography Open Database"}, "notes_on_the_results": {"notes": ["Sound, from the elastic constants by the DFT code's PBEsol: in a polycrystal 3.70 km/s lengthwise and 2.18 in shear, from a bulk modulus of 38.9 GPa, a shear modulus of 25.3 GPa and a density of 5.32 g/cm³. Its acoustic impedance is 19.7 MRayl.", "The three waves' speeds in km/s are 3.56, 2.31 and 2.31 along a. Over all directions they range from 2.01 to 3.80.", "Debye temperature: 241 K, from a mean speed of 2.41 km/s, which is over the single crystal's directions and weights the slowest waves most.", "Cahill's model gives 0.48 W/(m K) at 300 K for the conductivity that its lattice would have as a glass, which is roughly the least that it could have.", "In PBEsol it is a metal, whose electrons carry and scatter heat, so Slack's estimate is left out."]}, "run_times": {"this_calculation": ["PBEsol relaxation in a fixed cell for the elastic constants, 2 runs (3 atoms, 15×15×15 k-mesh, 3 steps): 8 to 11 s each on 16 vCPUs (Intel Xeon)."]}}